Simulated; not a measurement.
{"formula": "LiTaO3", "space_group": "R3c", "property": "point defect", "of": {"defect": "La on Li's site"}, "method": {"name": "DD-RSH-CAM supercell at one k-point, with the atoms relaxed from where r²SCAN left them after a search in PBEsol, and corrected for its size, with r²SCAN's changes of energy in a larger supercell of 190 atoms", "program": "VASP 6.6.1, with our DFT code for the band gap and the permittivities, and pydefect 0.10.1 for the correction", "known_error": "This sort of defect wasn't checked systematically, but donors' levels deeper than 0.1 eV were 0.4 eV from measured ones on average, and anion vacancies' 0.2 eV; those tests had no larger supercell and no relaxation in the hybrid. This method failed a later check on impurities of many sorts, though it would have passed without the cases in Ge. It missed 6 of 24 measured levels, and we allowed at most a fifth. With each missed one put at a band edge, it was off by 19% of the gap on average, and a guess of mid-gap by 28%. That leaves out 82 more, which it hadn't settled or hadn't been run for. Of the 17 in hosts other than Ge it missed 3, and was off by 14%, against that guess's 25%."}, "notes": ["Charges from +3 to 0 were calculated, in a supercell of 80 atoms whose images lie 10.3 Å apart. There, at one mean-value k-point, away from Γ, VASP relaxed 14 defect structures with PBEsol, and then, with r²SCAN, the best at each charge that the defect held. A relaxation stops, often at its first step in the second functional, once it is predicted to gain under 4 meV more in the first or 8 meV in the second, and that gain is counted. One that runs out of steps may have up to 50 meV left. The size correction (after Kumagai and Oba) uses a static permittivity of 33 to 39 by axis.", "The remaining notes are on the crystal's structure and ground state.", "In a wide-gap oxide of Ti, V, Nb, Ta, Mo or W, the gap in r²SCAN is typically 0 to 15% below the measured edge of absorption, by our tests.", "With spin–orbit coupling a gap in r²SCAN is usually too narrow, so it needn't be nearer the real one than the gap without."], "caution": "Some of these results are doubtful; see the notes after them.", "structure": {"cell": {"a": 5.136, "c": 13.8}, "sites": [["Li", "6a", 0, 0, 0], ["Ta", "6a", 0, 0, 0.2168], ["O", "18b", 0.0471, 0.3437, 0.2856]], "relaxed_in": "r²SCAN", "starting_structure": "a measured one from the Crystallography Open Database"}, "values": {"stable_charges": null, "transition_levels": null}, "ground_state": {"method": "r²SCAN", "program": "our DFT code", "energy_above_hull_meV_per_atom": 0, "magnetic_order": "none"}, "notes_on_the_results": {"notes": ["VASP then relaxed the perfect cell and two of the defect's structures in DD-RSH-CAM, on the same lattice. The perfect cell's atoms moved by up to 0.04 Å, which gained 0.32 eV, and the defect's structures were given the same moves beforehand. The valence-band top is the perfect cell's highest level, moved by r²SCAN's step from its k-point to the true top. The gap of 6.68 eV is DD-RSH-CAM's by our DFT code on r²SCAN's structure, plus the 0.10 eV by which relaxing widened it at the cell's k-point. These values leave out spin–orbit coupling, which narrows the ground state's gap by 0.13 eV. DD-RSH-CAM's share of exact exchange falls from 100% at short range to 22% at long range, which is the inverse of the crystal's electronic permittivity, and is half way between at 0.3 Å. Where a band edge is made of d levels whose shell isn't full, DD-RSH-CAM's gap can be far too wide: by 1 to 3 eV in the monoxides from MnO to NiO (Liu et al., 2020, J. Phys.: Condens. Matter 32, 015502). In our tests it is 0.7 eV too wide in TiO₂, whose shell is empty, and in LiCoO₂, whose cobalt has no moment, it is 6.5 eV where HSE06 gives 4.2.", "With r²SCAN, VASP also relaxed the states that are stable or nearly so in a larger supercell, of 190 atoms whose images lie 13.7 Å apart, and corrected them likewise. That changed their energies by +0.09 eV at +2 and −0.29 eV at +1. DD-RSH-CAM wasn't run in that cell, and its energies at those charges are given the same changes. A still larger cell might move a level by up to as much again, either way.", "Its levels in DD-RSH-CAM aren't settled, since at a charge of +1 a carrier has a wide orbital, which in so small a cell gains up to 0.4 eV too much by exchange with itself.", "Counting from the valence-band top, the study from r²SCAN's energies, in HSE06's gap of 5.4 eV, has (+2/+1) at 4.82 eV; (+1/0) not settled. That puts (+2/+1) 0.56 eV below HSE06's conduction-band bottom. That study's energy at a charge of +1 isn't plain r²SCAN's, whose self-interaction tends to spread a carrier. The trapped electron's energy is taken from its orbital, as calculated in the same structure without that carrier.", "These further numbers aren't settled. By DD-RSH-CAM's own states, at +2 and +1, (+2/+1) lies 1.25 eV below the conduction-band bottom. The energy of so spread an electron depends on the cell. At its one k-point, the perfect crystal's lowest empty level lies 0.00 eV above the conduction-band bottom, and the electron gains up to 0.41 eV by exchange with itself.", "The functionals r²SCAN and HSE06 agree that this defect can turn positive (a donor level), and that it is stable at a charge of +2, +1 and 0. A level counts here however deep it is, and needn't dope the crystal. Further charges may be stable in each. The defect has no settled list of charges in DD-RSH-CAM. The one level that can be compared is (+2/+1): r²SCAN and HSE06 put it 90% and 86% of the way up their gaps, and differ by 4% of the gap. Levels that aren't settled in r²SCAN, HSE06 or DD-RSH-CAM are left out of this comparison, and the functionals may differ more on those. These results aren't independent: each hybrid starts from r²SCAN's structures and spins and tries no other charge, and r²SCAN takes HSE06's band edges.", "The remaining notes are on the crystal's structure and ground state.", "Learned potentials relaxed some other structures of this formula and put them higher, and DFT didn't calculate them, so one may still be lower."]}, "run_times": {"this_property": ["Our DFT code, r²SCAN DFPT permittivity and Born charges with their ground state (10 atoms, 108 k-points, further k-points of its own for the field's response): 15 s on 4 vCPUs (AMD EPYC 7R43).", "Our DFT code, RPA@r²SCAN dielectric matrix at one q-point with its ground state (10 atoms, 4 k-points, 943 empty bands, 150 eV screening cutoff): 4 s on 16 vCPUs (AMD EPYC).", "Our DFT code, DD-RSH-CAM single point (10 atoms, 4×4×4 k-mesh): 23 s on 16 vCPUs (Intel Xeon).", "Our DFT code, DD-RSH-CAM's screened stand-in single point with band energies (10 atoms, 4×4×4 k-mesh, bands at 3 k-points): 14 s on 16 vCPUs (AMD EPYC).", "Our DFT code, r²SCAN single point (10 atoms, 108 k-points): 4 s on 4 vCPUs (Intel Xeon 6975P-C).", "Our DFT code, HSE06 single point with band energies (10 atoms, 4×4×4 k-mesh, bands at 3 k-points): 14 s on 16 vCPUs (Intel Xeon).", "Our DFT code, r²SCAN single point with band energies (10 atoms, 6×6×6 k-mesh, bands at 4 k-points): 6 s on 4 vCPUs (AMD EPYC 9R45).", "Our DFT code, r²SCAN DFPT Γ-point phonons, permittivity and Born charges with their ground state (10 atoms, 108 k-points, further k-points of its own for the field's response): 42 s on 4 vCPUs (Intel Xeon Platinum 8259CL).", "pydefect, finite-size charge corrections, 19 runs: 2 to 3 s each on 4 vCPUs (AMD EPYC), summing to 41 s.", "Its runs, timed or not, include those on the perfect crystal, and the semilocal search for the defect's structures."]}}